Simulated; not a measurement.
{"formula": "KMgSbTe3", "space_group": "P2_1/m", "property": "relaxed structure and formation energy", "method": {"name": "r²SCAN+rVV10", "program": "dft"}, "notes": ["The values with spin–orbit coupling rest on a further run, with no atom moved. All the others leave it out.", "The hull is built from a list of measured and predicted phases of these elements, in the same method. Most of those were relaxed by a learned potential and then loosely by DFT, which in a few left the potential's cell as it was.", "A label such as Te1 counts that element's sites, in the structure's order.", "The formation energy is relative to bcc K, hcp Mg, rhombohedral Sb and trigonal Te.", "Our list of phases has no other structure of this formula, so none was compared.", "The gap in r²SCAN+rVV10 is typically 20 to 30% too narrow, by our tests.", "With spin–orbit coupling a gap in r²SCAN+rVV10 is usually too narrow, so it needn't be nearer the real one than the gap without."], "values": {"formation_energy_eV_per_atom": -0.739, "energy_above_hull_meV_per_atom": 11, "cohesive_energy_eV_per_atom": 2.91, "band_gap_eV": 1.23, "gap_is_direct": false, "least_direct_gap_eV": 1.5, "density_g_per_cm3": 4.42, "volume_Å3_per_atom": 35.6, "magnetic_order": "none", "formation_energy_with_spin_orbit_eV_per_atom": -0.73, "band_gap_with_spin_orbit_eV": 1.1, "least_direct_gap_with_spin_orbit_eV": 1.29, "dimensions_of_bonding": 3, "is_polar": false, "nearest_neighbours_Å": {"Mg–Te": 2.78, "Sb–Te": 2.85, "K–Te": 3.56}, "neighbours": {"K": "7 Te at 3.56 to 3.70 Å", "Mg": "4 Te (1 at 2.78, 2 at 2.80 and 1 at 2.85 Å) [MgTe₄ tetrahedron, angles 106 to 114°]", "Sb": "6 Te (5 at 2.85 to 3.14 and 1 at 3.52 Å)", "Te1": "1 Mg at 2.78 Å, 2 Sb at 3.07 Å and 3 K (1 at 3.59 and 2 at 3.70 Å)", "Te2": "3 Sb (1 at 2.85 and 2 at 3.14 Å) and 2 K at 3.56 Å", "Te3": "3 Mg (2 at 2.80 and 1 at 2.85 Å), 1 Sb at 3.52 Å and 2 K at 3.65 Å"}, "shortest_distances_of_other_pairs_Å": {"Mg–Mg": 3.34, "Mg–Sb": 3.8}, "lowest_mixture_of_other_formulas": [{"formula": "KSbTe2", "space_group": "R-3m", "share_of_atoms": 0.667, "formation_energy_eV_per_atom": -0.611, "structure_is_by_analogy": true}, {"formula": "MgTe", "space_group": "P6_3mc", "share_of_atoms": 0.333, "formation_energy_eV_per_atom": -1.029, "structure_is_from": "the Materials Project"}], "energy_above_that_mixture_meV_per_atom": 11}, "structure": {"cell": {"a": 9.566, "b": 4.472, "c": 10.385, "beta": 105.91}, "sites": [["K", "2e", 0.203, 0.25, 0.2439], ["Mg", "2e", 0.0892, 0.25, 0.612], ["Sb", "2e", 0.6696, 0.25, 0.123], ["Te", "2e", 0.1125, 0.25, 0.885], ["Te", "2e", 0.5461, 0.25, 0.8404], ["Te", "2e", 0.7867, 0.25, 0.4754]], "relaxed_in": "r²SCAN+rVV10", "before_relaxation": {"source": "a calculated one from the Alexandria database", "space_group": "P2_1/m", "cell": {"a": 9.864, "b": 4.516, "c": 10.569, "beta": 106.55}, "sites": [["K", "2e", 0.2012, 0.25, 0.2398], ["Mg", "2e", 0.0881, 0.25, 0.6106], ["Sb", "2e", 0.667, 0.25, 0.1265], ["Te", "2e", 0.1195, 0.25, 0.8822], ["Te", "2e", 0.545, 0.25, 0.844], ["Te", "2e", 0.7909, 0.25, 0.4757]]}}, "notes_on_the_results": {"notes": ["DFT reaches this structure both by itself and after a learned potential has taken the relaxation's first steps. No distortion of lower symmetry was looked for, except any that an order of spins or orbitals brings, so the crystal may be unstable against one.", "Through its 4 Te, Mg shares edges with 2 Mg and 2 Sb, and corners with 2 Mg (Mg–Te–Mg 106°) and 1 Sb. Through its 6 Te, Sb shares edges with 2 Mg and 4 Sb, and a corner with 1 Mg. That count leaves out K.", "No moments survive from a start with parallel spins.", "The band gap is indirect, from a point near k = (0.02, 0.18, 0.44) to the zone-boundary point k = (0.5, 0, 0). The least direct gap lies at the zone-boundary point k = (0.5, 0, 0). Here k is in the reciprocal axes of the conventional cell."], "on_the_method": {"known_error": "On compounds with a large volume per atom in our tests, it missed measured formation enthalpies by 0.06 eV per atom and volumes by 1.7% on average. Its competing phases and elements may have used any of our builds. Put on one zero, their energies agreed within 0.13 meV per atom in nine of ten, but about one magnetic run in fifty ended in another state."}}, "run_times": {"relaxation_and_ground_state": ["The learned potential PET-MAD, first guess at the structure, which DFT may not use (12 atoms): 14 s on 4 vCPUs (AMD EPYC).", "r²SCAN+rVV10 single point, 3 runs (12 atoms): from 8 s (16 k-points) to 43 s (30 k-points, spin-polarised) on 4 vCPUs, summing to 75 s.", "r²SCAN+rVV10 relaxation, 3 runs (12 atoms): from 15 s (16 k-points, 7 steps) to 56 s (90 k-points, 6 steps) on 4 vCPUs, summing to 1.9 min.", "r²SCAN+rVV10 single point with band energies, 3 runs (12 atoms, 30 k-points): from 20 s (bands at 30 k-points) to 71 s (bands at 70 k-points) on 4 vCPUs (Intel Xeon), summing to 1.9 min.", "r²SCAN+rVV10+SOC single point with band energies (12 atoms, 16 k-points, bands at 13 k-points): 40 s on 4 vCPUs (Intel Xeon 6975P-C).", "r²SCAN+rVV10+SOC single point with band energies (12 atoms, 16 k-points, with a search for the band edges over many further k-points): 16 s on 16 vCPUs (AMD EPYC).", "Together these used 28 vCPU-minutes."]}}